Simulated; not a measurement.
{"formula": "ScSeCl", "space_group": "Pmmn", "property": "relaxed structure and formation energy", "method": {"name": "r²SCAN+rVV10", "program": "dft", "known_error": "On layered crystals in our tests, it missed measured formation enthalpies by 0.08 eV per atom and volumes by 1.9% on average. Its competing phases and elements may have used any of our builds. Put on one zero, their energies agreed within 0.13 meV per atom in nine of ten, but about one magnetic run in fifty ended in another state."}, "notes": ["The hull is built from a list of measured and predicted phases of these elements, in the same method. Most of those were relaxed by a learned potential and then loosely by DFT, which in a few left the potential's cell as it was.", "In our tests the cohesive energies of 22 transition metals missed by 0.4 eV per atom on average, and a compound carries its elements' errors in proportion.", "Our list of phases has no other structure of this formula, so none was compared.", "The gap in r²SCAN+rVV10 is typically 20 to 30% too narrow, by our tests."], "values": {"formation_energy_eV_per_atom": -2.201, "energy_above_hull_meV_per_atom": 13, "cohesive_energy_eV_per_atom": 4.94, "band_gap_eV": 1.67, "gap_is_direct": false, "least_direct_gap_eV": 1.73, "density_g_per_cm3": 3.58, "volume_Å3_per_atom": 24.67, "magnetic_order": "none", "dimensions_of_bonding": 2, "is_polar": false, "nearest_neighbours_Å": {"Sc–Cl": 2.5, "Sc–Se": 2.68}, "neighbours": {"Sc": "2 Cl at 2.50 Å and 4 Se (2 at 2.68 and 2 at 2.70 Å) [ScCl₂Se₄ octahedron, angles 87 to 97°]", "Se": "4 Sc (2 at 2.68 and 2 at 2.70 Å)", "Cl": "2 Sc at 2.50 Å (97° apart)"}, "shortest_distances_of_other_pairs_Å": {"Sc–Sc": 3.74}, "lowest_mixture_of_other_formulas": [{"formula": "Sc2Se3", "space_group": "Fddd", "share_of_atoms": 0.556, "formation_energy_eV_per_atom": -1.976, "structure_is_from": "the Materials Project"}, {"formula": "ScCl3", "space_group": "R-3", "share_of_atoms": 0.444, "formation_energy_eV_per_atom": -2.51, "structure_is_from": "the Materials Project"}], "energy_above_that_mixture_meV_per_atom": 13}, "structure": {"origin_choice": 2, "cell": {"a": 3.742, "b": 5.349, "c": 7.398}, "sites": [["Sc", "2a", 0.25, 0.25, 0.1445], ["Se", "2b", 0.25, 0.75, 0.118], ["Cl", "2b", 0.25, 0.75, 0.6303]], "relaxed_in": "r²SCAN+rVV10", "before_relaxation": {"source": "a calculated one, made by putting other elements into a structure from the Materials Project or the Crystallography Open Database and relaxing it with the learned potential PET-OMat", "space_group": "Pmmn", "origin_choice": 2, "cell": {"a": 3.769, "b": 5.392, "c": 8.65}, "sites": [["Sc", "2a", 0.25, 0.25, 0.1246], ["Se", "2b", 0.25, 0.75, 0.102], ["Cl", "2b", 0.25, 0.75, 0.6812]]}}, "notes_on_the_results": {"notes": ["DFT reaches this structure both by itself and after a learned potential has taken the relaxation's first steps. No distortion of lower symmetry was looked for, except any that an order of spins or orbitals brings, so the crystal may be unstable against one.", "Through its 4 Se and 2 Cl, Sc shares edges with 6 Sc, and corners with 2 Sc (Sc–Se–Sc 172°).", "The strongest bonds, judged by their lengths, form layers, and the shortest contact between those is Se–Cl at 3.79 Å.", "The formation energy is relative to hcp Sc (ferromagnetic in r²SCAN+rVV10, unlike the real metal; the moments lower that metal by about 40 meV per Sc atom), trigonal Se and Cl₂ molecules.", "No moments survive from a start with parallel spins.", "The band gap is indirect, from the zone-boundary point k = (0, 0, 0.5) to the zone-boundary point k = (0.5, 0, 0). The least direct gap lies at Γ. Here k is in the reciprocal axes of the conventional cell."]}, "run_times": {"relaxation_and_ground_state": ["r²SCAN+rVV10 single point, 2 runs (6 atoms, spin-polarised): 13 s (60 k-points) and 14 s (48 k-points) on 4 vCPUs (Intel Xeon).", "r²SCAN+rVV10 relaxation, 3 runs (6 atoms): from 10 s (54 k-points, 4 steps) to 15 s (60 k-points, 8 steps) on 4 vCPUs (Intel Xeon), summing to 39 s.", "r²SCAN+rVV10 relaxation (6 atoms, 240 k-points, 2 steps): 11 s on 16 vCPUs (Intel Xeon).", "r²SCAN+rVV10 single point with band energies, 3 runs (6 atoms, 72 k-points): from 7 s (bands at 8 k-points) to 12 s (bands at 29 k-points) on 4 vCPUs (Intel Xeon), summing to 30 s.", "Together these used 9.3 vCPU-minutes."]}}